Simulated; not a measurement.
{"property": "binding energies and charge levels of a defect pair", "host": "monoclinic ZrO₂", "formula": "ZrO2", "space_group": "P2_1/c", "defect": "Hf on a site of Zr next to La on a site of Zr", "symbol": "Hf_Zr–La_Zr", "method": "The defects' values and the gaps are calculated by DFT, and not measured. The main ones are the hybrid HSE06's, with PBE0's and r²SCAN's beside them where those were obtained. The program is the DFT code, a plane-wave PAW code, at 420 eV, with one mean-value k-point in each supercell. In every functional the cell is held at r²SCAN's lattice, and the host's sites and the distances between them are r²SCAN's. At each charge r²SCAN relaxed many starts in the small cell (sites, bonds made or broken, spins and random moves), and the best of those in the main cell. HSE06 then relaxed the best few at the charges that might be stable, with further starts where a carrier might settle on one atom. PBE0, whose gap is wider, relaxed HSE06's lowest states again. Charged cells have Kumagai and Oba's correction (Phys. Rev. B 89, 195205), by our own code, with the static permittivity. Band edges are the perfect crystal's in the same functional, a hybrid's from a coarse mesh plus r²SCAN's change to a fine one, and they aren't shifted to the measured gap. As a check of the size, r²SCAN's lowest structures were relaxed again in the large cell. There is no spin–orbit coupling, dispersion term or vibrational energy. Each run's spin is collinear and fixed. Open shells with no net spin were tried only on dangling bonds in a covalent crystal, or where some moments had turned over by themselves. Holes on separate anions were mostly tried only with parallel spins, so their net spin is undecided.", "known_error": "Against 60 measured levels of pairs, most of them in Si and none a deep one in an oxide, this method's HSE06 missed by 0.09 eV on average and by at most 0.42, so close levels or spins may be in the wrong order, and 14 of the 60 came out metastable or at or beyond a band's edge. Against 18 measured binding energies HSE06 missed by 0.21 eV on average and by at most 0.74, nearly always binding too strongly. Other functionals' values weren't checked against measurements. Levels in wide-gap oxides and nitrides are probably less sure, since they move with the share of exact exchange. The large cell moved about 95% of r²SCAN's levels and bindings by 0.09 eV or less, though it tends to move a layered host's further. Searching 61 defects again, with three times the random moves, found a lower state in HSE06 for 5 of them, by 0.2 to 0.5 eV, and at 7 of 183 stable charges.", "definitions": "The two parts are nearest neighbours of their kinds of site, and an interstitial lies beside its partner or on an atom beside it. A binding energy is the separate parts' energy less the pair's, so it's positive where they attract. At a fixed charge the parts share it in the cheapest way that their counted states allow, which may leave a hole (h⁺) or an electron (e⁻) to the crystal. At a given Fermi level each has its own stable charge, and electrons come and go at that level. A neutral defect is the lowest of its neutral state and its charged ones with their carriers given to the crystal, at the band's edge or self-trapped. Each charge has the lowest sites, shape and spin that were found for it, so a level may join states on unlike sites. Levels are thermodynamic. Stable charges, structures and unlabelled values are HSE06's. A level at or just beyond an edge is of a localised state, and may lie inside the real gap, above all where HSE06's is too narrow. Another functional's values are for the same charges, from its own valence band, and may lie outside its own gap. They're left out where no such state was obtained in it, or its lowest isn't counted. A state isn't counted if a carrier has over 30% of its weight spread on the far half of the atoms, so shallow, hydrogen-like levels are missing, and such a donor or acceptor shows as charged across the gap. Nor is one in which the host breaks down at an extreme charge, by joining its anions with more holes than the parts bring or by further atoms leaving their sites, though most that have a milder charge's shape do count, as do most pairs with v_O at +2. Such states weren't searched in full. A state's energy is its cell's less the perfect cell's, with its electrons exchanged at the valence band's top and no reservoir for its atoms. Its nearest atoms are in Å from its middle. An atom's moment is the spin in its share of the cell, which can be a neighbour's dangling bond's. A small v is a vacancy.", "notes_with_values_in_HSE06_unless_they_name_another_method": ["Some of these results are doubtful; see the notes after them."], "band_gap_eV": {"HSE06": 5.21, "PBE0": 5.97, "r2SCAN": 4.16}, "binding_energies": {"at_fixed_charge": [{"reaction": "Hf_Zr(0) + La_Zr(+2) → Hf_Zr–La_Zr(+2)", "doubt": "Undecided, since in HSE06 it would move by -0.9 eV with the rearranged states that aren't counted.", "binding_eV": {"HSE06": 0.02, "PBE0": 0.02}}, {"reaction": "Hf_Zr(0) + La_Zr(+1) → Hf_Zr–La_Zr(+1)", "doubt": "Undecided, since in HSE06 it would move by -0.3 eV with the rearranged states that aren't counted.", "binding_eV": {"HSE06": 0.02, "PBE0": 0.02, "r2SCAN": 0.03, "r2SCAN_in_the_large_cell": 0.04}}, {"reaction": "Hf_Zr(0) + La_Zr(0) → Hf_Zr–La_Zr(0)", "binding_eV": {"HSE06": 0.04, "PBE0": 0.04, "r2SCAN": 0.04, "r2SCAN_in_the_large_cell": 0.04}}, {"reaction": "Hf_Zr(0) + La_Zr(-1) → Hf_Zr–La_Zr(-1)", "binding_eV": {"HSE06": 0.01, "PBE0": 0.01, "r2SCAN": 0.01, "r2SCAN_in_the_large_cell": 0.01}}], "by_fermi_level_in_HSE06": [{"fermi_level": "the host's own trapped hole's", "reaction": "Hf_Zr(0) + La_Zr(+2) → Hf_Zr–La_Zr(+2)", "doubt": "Undecided, since in HSE06 it would move by -0.3 eV with the rearranged states that aren't counted.", "binding_eV": {"HSE06": 0.02}}, {"fermi_level": "mid-gap", "reaction": "Hf_Zr(0) + La_Zr(-1) → Hf_Zr–La_Zr(-1)", "binding_eV": {"HSE06": 0.01}}, {"fermi_level": "the conduction band's bottom", "reaction": "Hf_Zr(0) + La_Zr(-1) → Hf_Zr–La_Zr(-1)", "binding_eV": {"HSE06": 0.01}}], "between_neutral_defects_in_HSE06": {"binding_eV": {"HSE06": 0.04}, "with_their_carriers_in_the_crystal": []}, "further_apart_in_r2SCAN": {"charge": -1, "about": "Some pairings beyond nearest neighbours, on the nearest pair's kinds of site, each relaxed once at its spin, with no search. A negative energy means that it's bound more strongly.", "pairings": [{"sites_apart_Å": 4.56, "energy_above_the_nearest_pair_eV": {"r2SCAN": 0.02}}]}}, "stable_charges_in_HSE06": [2, 1, 0, -1], "charge_transition_levels": [{"transition": "(+2/+1)", "above_valence_band_eV": {"HSE06": 0.28, "PBE0": 0.66}, "below_conduction_band_in_HSE06_eV": 4.93}, {"transition": "(+1/0)", "above_valence_band_eV": {"HSE06": 0.34, "PBE0": 0.72, "r2SCAN": -0.14, "r2SCAN_in_the_large_cell": -0.12}, "below_conduction_band_in_HSE06_eV": 4.87}, {"transition": "(0/-1)", "above_valence_band_eV": {"HSE06": 0.76, "PBE0": 1.14, "r2SCAN": 0.19, "r2SCAN_in_the_large_cell": 0.21}, "below_conduction_band_in_HSE06_eV": 4.44}], "parts_alone": {"Hf_Zr": {"stable_charges_in_HSE06": [0], "charge_transition_levels": []}, "La_Zr": {"stable_charges_in_HSE06": [2, 1, 0, -1], "charge_transition_levels": [{"transition": "(+2/+1)", "above_valence_band_eV": {"HSE06": 0.28, "PBE0": 0.66}, "below_conduction_band_in_HSE06_eV": 4.93}, {"transition": "(+1/0)", "above_valence_band_eV": {"HSE06": 0.36, "PBE0": 0.74, "r2SCAN": -0.12, "r2SCAN_in_the_large_cell": -0.11}, "below_conduction_band_in_HSE06_eV": 4.85}, {"transition": "(0/-1)", "above_valence_band_eV": {"HSE06": 0.73, "PBE0": 1.11, "r2SCAN": 0.16, "r2SCAN_in_the_large_cell": 0.18}, "below_conduction_band_in_HSE06_eV": 4.47}]}}, "states": [{"method": "HSE06", "charge": 2, "stable_for_fermi_levels_eV": [0.0, 0.28], "net_spin_μB": 3, "structure": "One La lies on a 7-fold site of Zr, with 7 O at 2.36 to 2.43 Å. One Hf lies on a 7-fold site of Zr, with 7 O at 2.04 to 2.49 Å. Those two atoms are 3.91 Å apart. Its largest moments, in μB, are 0.82 on O, 0.53 on O, 0.47 on O, 0.47 on O and 0.42 on O.", "energy_eV": {"HSE06": -13600.772}, "of_which_Kumagai_Oba_correction_eV": 0.534, "nearest_atoms": ["La 1.42 1.32 -0.24", "Hf -1.42 -1.32 0.24", "O 0.40 -2.21 0.40", "O -0.68 0.34 -0.70", "O -2.48 -2.74 1.37", "O -2.07 -2.64 -1.27", "O -0.53 -0.46 1.98", "O -2.93 -0.06 1.13", "O 0.71 2.11 -2.36", "O 0.39 3.39 0.25", "O 2.44 -0.19 1.28", "O 2.72 -0.23 -1.55", "O 3.15 2.60 -1.34", "O 2.64 2.58 1.44", "O -2.55 -0.05 -1.57", "O 4.71 -0.39 2.01", "O -0.13 5.49 -0.55"], "next_state_found": {"method": "HSE06", "higher_by_eV": {"HSE06": 0.12}, "net_spin_μB": 3, "structure": "One La lies on a 7-fold site of Zr, with 7 O at 2.29 to 2.48 Å. One Hf lies on a 7-fold site of Zr, with 7 O at 2.02 to 2.52 Å. Those two atoms are 3.91 Å apart. Its largest moments, in μB, are 0.80 on O, 0.49 on O, 0.49 on O, 0.48 on O and 0.46 on O."}}, {"method": "HSE06", "charge": 1, "stable_for_fermi_levels_eV": [0.28, 0.34], "net_spin_μB": 2, "structure": "One La lies on a 7-fold site of Zr, with 7 O at 2.32 to 2.43 Å. One Hf lies on a 7-fold site of Zr, with 7 O at 2.03 to 2.49 Å. Those two atoms are 3.93 Å apart. Its largest moments, in μB, are 0.52 on O, 0.47 on O, 0.47 on O and 0.43 on O.", "energy_eV": {"HSE06": -13600.491}, "of_which_Kumagai_Oba_correction_eV": 0.213, "nearest_atoms": ["La 1.42 1.33 -0.25", "Hf -1.42 -1.33 0.25", "O 0.38 -2.24 0.42", "O -0.67 0.33 -0.69", "O -2.49 -2.76 1.38", "O -2.07 -2.65 -1.26", "O -0.55 -0.49 1.99", "O -2.94 -0.07 1.13", "O 2.34 -0.19 1.24", "O 0.41 3.40 0.26", "O 0.71 2.10 -2.37", "O 2.73 -0.22 -1.55", "O 3.16 2.61 -1.35", "O 2.67 2.55 1.44", "O -2.55 -0.07 -1.57", "O -0.13 5.48 -0.52"], "next_state_found": {"method": "HSE06", "higher_by_eV": {"HSE06": 0.07}, "net_spin_μB": 2, "structure": "One La lies on a 7-fold site of Zr, with 7 O at 2.24 to 2.49 Å. One Hf lies on a 7-fold site of Zr, with 7 O at 2.02 to 2.55 Å. Those two atoms are 3.91 Å apart. Its largest moments, in μB, are 0.77 on O, 0.48 on O and 0.47 on O."}}, {"method": "HSE06", "charge": 0, "stable_for_fermi_levels_eV": [0.34, 0.76], "net_spin_μB": 1, "structure": "One La lies on a 7-fold site of Zr, with 7 O at 2.25 to 2.45 Å. One Hf lies on a 7-fold site of Zr, with 7 O at 2.03 to 2.50 Å. Those two atoms are 3.93 Å apart. Its largest moments, in μB, are 0.48 on O and 0.47 on O.", "energy_eV": {"HSE06": -13600.153}, "of_which_Kumagai_Oba_correction_eV": 0, "nearest_atoms": ["La 1.43 1.33 -0.25", "Hf -1.43 -1.33 0.25", "O 0.37 -2.25 0.43", "O -0.66 0.29 -0.72", "O -2.07 -2.64 -1.26", "O -2.49 -2.76 1.38", "O -0.55 -0.46 1.99", "O -2.94 -0.07 1.13", "O 0.29 3.13 0.49", "O 2.34 -0.20 1.24", "O 0.70 2.13 -2.37", "O 3.16 2.61 -1.36", "O 2.75 -0.24 -1.57", "O 2.71 2.54 1.44", "O -2.56 -0.05 -1.57"], "next_state_found": {"method": "HSE06", "higher_by_eV": {"HSE06": 0.03}, "net_spin_μB": 1, "structure": "One La lies on a 7-fold site of Zr, with 7 O at 2.25 to 2.45 Å. One Hf lies on a 7-fold site of Zr, with 7 O at 2.06 to 2.26 Å. Those two atoms are 3.60 Å apart. Its largest moments, in μB, are 0.49 on O and 0.46 on O."}}, {"method": "HSE06", "charge": -1, "stable_for_fermi_levels_eV": [0.76, 5.21], "net_spin_μB": 0, "structure": "One Hf lies on a 7-fold site of Zr, with 7 O at 2.06 to 2.22 Å. One La lies on a 7-fold site of Zr, with 7 O at 2.25 to 2.45 Å. Those two atoms are 3.97 Å apart.", "energy_eV": {"HSE06": -13599.39}, "of_which_Kumagai_Oba_correction_eV": -0.055, "nearest_atoms": ["Hf -0.19 -1.49 1.30", "La 0.19 1.49 -1.30", "O -1.42 -2.98 2.02", "O -1.88 -0.34 0.96", "O -0.96 -2.15 -0.60", "O 1.03 -0.08 0.21", "O 1.36 -2.65 0.32", "O 0.45 0.01 2.73", "O 0.91 -2.51 2.93", "O -1.73 0.39 -1.75", "O -1.01 3.27 -0.55", "O -0.62 2.27 -3.41", "O 1.90 2.77 -2.43", "O 1.43 2.69 0.43", "O 1.46 -0.12 -2.62"]}], "search": {"charges_tried": [-3, -2, -1, 0, 1, 2], "r2SCAN_relaxations_in_the_small_cell": 262, "r2SCAN_relaxations_in_the_main_cell": 19, "HSE06_relaxations": 22}, "host_crystal": {"lattice": "relaxed in r²SCAN", "primitive_cell_Å": ["5.1540 0.0000 -0.0098", "0.0000 5.2256 0.0000", "-0.8618 0.0000 5.2606"], "atoms_Å": ["Zr 0.9036 0.2201 1.5249", "Zr 3.3885 5.0055 3.7259", "Zr 3.8195 2.8328 1.0956", "Zr 0.4727 2.3927 4.1552", "O -0.1904 3.8812 2.7459", "O 4.4826 1.3444 2.5049", "O 4.0516 1.2684 5.1352", "O 0.2405 3.9572 0.1156", "O 1.6574 0.8734 3.4432", "O 2.6348 4.3522 1.8076", "O 2.2039 3.4861 4.4379", "O 2.0883 1.7394 0.8129"], "static_permittivity_in_r2SCAN_xx_yy_zz": [22.5, 21.0, 16.8], "supercells": {"small": {"atoms": 72, "nearest_image_Å": 9.6}, "main": {"atoms": 144, "nearest_image_Å": 12.5, "matrix": [[-1, -2, -1], [1, -2, 1], [-2, 1, 1]], "k_point": [0.23, -0.23, 0.208]}, "large": {"atoms": 288, "nearest_image_Å": 16}}}, "notes_on_the_results": {"notes_with_values_in_HSE06_unless_they_name_another_method": ["Hf_Zr–La_Zr(+1) has a state in which atoms of the host have joined or left their sites to take the further holes, which isn't counted. It would lie under the less positive charges for a Fermi level below 0.86 eV. The state that is given lies 0.62 eV above it.", "La_Zr(+1) has a state in which atoms of the host have joined or left their sites to take the further holes, which isn't counted. It would lie under the less positive charges for a Fermi level below 1.02 eV. The state that is given lies 0.96 eV above it.", "La_Zr(+2) has a state in which atoms of the host have joined or left their sites to take the further holes, which isn't counted. It would lie under the less positive charges for a Fermi level below 0.73 eV. The state that is given lies 0.82 eV above it.", "In HSE06 the host traps a hole by itself, 0.17 eV from the band's edge, so a further one that a defect holds no more than 0.05 eV deeper isn't counted."]}, "run_times": ["search of many r²SCAN relaxations, four at a time, in the small cell, 8 runs (72 atoms): 641 to 1,328 s each on 16 vCPUs (AMD EPYC).", "r²SCAN relaxation, in the main cell, 21 runs: 39 to 318 s each on 8 vCPUs (AMD EPYC).", "HSE06 band edges, in the primitive cell (12 atoms): 15 s on 32 vCPUs (AMD EPYC).", "r²SCAN band edges, in the primitive cell, 2 runs (12 atoms): 4 to 33 s each on 32 vCPUs (AMD EPYC).", "HSE06 relaxation, in the main cell, 23 runs: 6 to 36 s each on one H100.", "r²SCAN relaxation, in the large cell, 4 runs: 4 to 10 s each on one H100.", "PBE0 relaxation, in the main cell, 5 runs: 6 to 12 s each on one H100.", "PBE0 band edges, in the primitive cell (12 atoms): 13 s on 32 vCPUs (AMD EPYC)."]}